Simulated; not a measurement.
{"formula": "Zr3Ti2Ga3", "space_group": "P6_3/mcm", "property": "electron–phonon coupling and superconductivity", "method": {"name": "An attempt at harmonic phonons and their coupling to the electrons by linear response in r²SCAN, without spin–orbit coupling, and then at the isotropic Eliashberg equations, with an assumed μ* of 0.13, the conventional value (arXiv:cond-mat/9604124), which we take at the phonons' root mean square energy", "program": "dft", "known_error": "In our tests on 39 superconductors it gave 0.3 to 5.5 times the measured transition temperature, and typically 1.3 times, on 20 its λ was typically 1.5 times the value inferred from experiment, and a few metals that hardly superconduct, or don't, got transitions of up to 12 K."}, "notes": ["The remaining notes are on the crystal's structure and ground state.", "r²SCAN can give a metal moments that are too large, or that the real one lacks, and can choose the wrong order."], "caution": "Some of these results are doubtful; see the notes after them.", "values": {"electron_phonon_coupling_lambda": null, "superconducting_temperature_K": null}, "structure": {"cell": {"a": 7.928, "c": 5.491}, "sites": [["Zr", "6g", 0.2443, 0, 0.25], ["Ti", "4d", "1/3", "2/3", 0], ["Ga", "6g", 0.5999, 0, 0.25]], "relaxed_in": "r²SCAN", "starting_structure": "a measured one from the Crystallography Open Database"}, "ground_state": {"method": "r²SCAN", "program": "dft", "energy_above_hull_meV_per_atom": 0, "magnetic_order": "ferromagnetic", "kind_of_order_is_decided_in_this_method": false}, "notes_on_the_results": {"notes": ["No value is given. The ground state has moments, which a run in PBEsol didn't keep, and this calculation is of the crystal without them.", "The run's numbers follow all the same. They may be far off.", "The DFT code relaxed the crystal again in r²SCAN, where its volume is 0.2% smaller. Linear response gave its harmonic phonons and their coupling to the electrons, on a mesh that stands for a supercell 16 Å wide. The electrons' smearing of 0.4 eV, with which the phonons were calculated, can hide a weak charge-density wave. For the sums over the Fermi surface, the phonons and their coupling were interpolated onto a much denser mesh.", "Coupling: λ = 0.56, with 1.25 states per eV per atom at r²SCAN's Fermi level. The density of states is averaged over much less than 0.1 eV, and a mean over that range differs from it. The phonons that couple have a logarithmic mean of 16.3 meV and a root mean square of 19.0 meV, so λ⟨ω²⟩ = 201 meV². That product goes inversely as the mass of the atoms that move, so it weighs light atoms most, and compares the strength of scattering only between crystals of like masses. The highest phonon is 34.6 meV.", "Phonons under 17.0 meV give half of λ. By wavevector, the 46% of the zone that couples most strongly gives half. The three lowest of the 48 branches give 15%. By the atoms that move, Zr gives 0.21, Ti gives 0.13 and Ga gives 0.21.", "Transition: the isotropic Eliashberg equations give 2.0 K with an assumed repulsion of μ* = 0.13 at the phonons' root mean square energy, 3.2 K with 0.10 and 1.2 K with 0.16. McMillan's formula gives 2.3 K, and Allen and Dynes's 2.3 K.", "The anisotropic equations, which let the gap vary over the Fermi surface as it can in a clean crystal, and follow the density of states away from the Fermi level, give 2.1 K. At a quarter of that temperature, the middle 90% of the states at the Fermi level have gaps of 0.26 to 0.35 meV, a spread of 30% of their mean.", "The coupling makes the electrons 1 + λ = 1.56 times as heavy, and with that their heat capacity over the temperature is γ = 36.63 mJ/(mol K²) per formula unit. The bands alone give a plasma energy of E = 2.3 eV and a Fermi speed of v = 0.18 × 10⁶ m/s, in the mean over directions. Without defects, the London penetration depth is then ħc√(1 + λ)/E = 105 nm. Mitrović's fit gives a superconducting gap of Δ = 0.312 meV for the isotropic transition, and so a coherence length of ħv/(πΔ(1 + λ)) = 76.4 nm.", "With an eighth of the points on the mesh for the Fermi surface, λ comes out 3% higher, and the transition 0.2 K higher. The full mesh's density of states is within 3% of the converged one. The phonons' own mesh wasn't refined. At q = (0, 0, 0.5) and q = (0.5, 0, 0.5) in the reciprocal axes of the cell that is given, where a distortion would double the primitive cell, the phonons are merely interpolated, so an instability there could be missed.", "The Fermi level lies on a narrow peak, where the density of states is 27% above its mean over about 0.2 eV either way. The smeared phonons don't feel that peak, and scattering would wash it out, so λ may be too high. Spin fluctuations are left out, and if they are strong here they would lower the transition, or remove it.", "The remaining notes are on the crystal's structure and ground state.", "The magnetic order is undecided, since the lowest states are too close to rank with confidence."]}, "run_times": {"this_property": ["r²SCAN single point, 2 runs (16 atoms): 10 s (45 k-points) and 33 s (441 k-points) on 4 vCPUs (AMD EPYC).", "r²SCAN relaxation (16 atoms, 175 k-points, 4 steps): 12 s on 16 vCPUs (AMD EPYC).", "r²SCAN DFPT electron–phonon coupling with its ground state, Boltzmann resistivity and Eliashberg equations (16 atoms, 96 k-points, 12-point q-mesh, 2,592-point fine k- and q-mesh): 99 min on 60 vCPUs (AMD EPYC).", "Together these used 99 vCPU-hours."]}}